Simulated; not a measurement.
{"formula": "La3IrO7", "space_group": "Cmcm", "property": "electric field gradients and quadrupole couplings", "method": {"name": "r²SCAN", "program": "dft", "known_error": "These runs use the DFT code's usual PAW data, as the ground state did."}, "notes": ["The gradients are for atoms at rest. Vzz is the tensor's principal value of largest size. A coupling is the size of eQVzz/h, for the isotope's tabulated quadrupole moment Q (Stone, IAEA, INDC(NDS)-0833, 2021). A site's number counts its element's sites in the structure's order.", "Spin–orbit coupling is left out, which can move the gradients at and beside Ir. In our tests it moved some heavy elements' by next to nothing, and Bi's in Bi₂Se₃ by over half.", "The gradients are those of the magnetic state, whose order, uneven filling of the orbitals or slight distortion can give a site a gradient or an asymmetry that the structure's symmetry forbids. Where it makes a site's atoms differ, the largest is given. An NQR line leaves out the hyperfine field of that order, which would split it.", "The gradient at Ir depends on how its open d shell is filled, which spin–orbit coupling, left out here, can change. In our tests on four salts of Fe with nearly degenerate d orbitals, the splittings were mostly 1.6 to 3 times too large.", "The remaining notes are on the crystal's structure and ground state.", "The magnetic orders were compared without spin–orbit coupling, which is strong on Ir, and can change which is lowest.", "r²SCAN can choose the wrong magnetic order, or give one to a crystal that really has none."], "caution": "Some of these results are doubtful; see the notes after them.", "values": {"sites": {"La1": {"Vzz_1e21_V_per_m2": 22.7, "asymmetry": 0.96, "isotope": "139La", "quadrupole_coupling_size_MHz": 113, "highest_NQR_line_MHz": 21.8}, "La2": {"Vzz_1e21_V_per_m2": -21.6, "asymmetry": 0.62, "isotope": "139La", "quadrupole_coupling_size_MHz": 108, "highest_NQR_line_MHz": 22.1}, "Ir": {"Vzz_1e21_V_per_m2": -30.0, "asymmetry": 0.85, "Vzz_axis": "along b", "isotope": "191Ir", "quadrupole_coupling_size_MHz": 592, "highest_NQR_line_MHz": 330}, "O1": {"Vzz_1e21_V_per_m2": 11.0, "asymmetry": 0.19, "isotope": "17O", "quadrupole_coupling_size_MHz": 6.79, "highest_NQR_line_MHz": 2.02}, "O2": {"Vzz_1e21_V_per_m2": -1.27, "asymmetry": 0.91, "isotope": "17O", "quadrupole_coupling_size_MHz": 0.787, "highest_NQR_line_MHz": 0.211}, "O3": {"Vzz_1e21_V_per_m2": 7.42, "asymmetry": 0.31, "isotope": "17O", "quadrupole_coupling_size_MHz": 4.59, "highest_NQR_line_MHz": 1.35}}}, "structure": {"cell": {"a": 11.264, "b": 7.446, "c": 7.608}, "sites": [["La", "4a", 0, 0, 0], ["La", "8g", 0.2208, 0.3156, 0.25], ["Ir", "4b", 0, 0.5, 0], ["O", "4c", 0, 0.4112, 0.25], ["O", "8g", 0.1299, 0.031, 0.25], ["O", "16h", 0.1249, 0.3199, 0.542]], "relaxed_in": "r²SCAN", "starting_structure": "a calculated one from the Materials Project"}, "ground_state": {"method": "r²SCAN", "program": "dft", "energy_above_hull_meV_per_atom": 0, "magnetic_order": "antiferromagnetic"}, "notes_on_the_results": {"notes": ["By Löwdin's projections in the DFT code, Ir's d orbitals hold 6.76 electrons, and dxy + dx²−y² − (dxz + dyz)/2 − dz² is −0.24, with z along the axis of Vzz. These counts move charge from anions to cations, so they compare only between sites with like neighbours, and to about 0.03 electron. A positive imbalance makes Vzz more positive, but uneven p orbitals, which aren't counted, often outweigh it.", "The gradient at Ir is less sure than the known error says.", "Where the asymmetry is near 1, Vzz's sign and axis say little.", "The remaining notes are on the crystal's structure and ground state.", "Without a U, the gap in r²SCAN of a compound with moments on an open d shell can be several times too narrow.", "By the formula's charges, its Ir has four 5d electrons, and in an octahedron spin–orbit coupling usually leaves such an ion with no moment (J = 0). So the real crystal may well have no moments on Ir, and no order of them. In our tests K₂OsBr₆ and Ba₂YIrO₆ kept their moments even with the coupling, though both are really non-magnetic (Warzanowski et al., doi:10.1103/PhysRevB.108.125120, 2023; and Hammerath et al., arXiv:1707.06027, 2017).", "We don't give the ground state's band gap and the band gap with spin–orbit coupling, which are in doubt."]}, "run_times": {"this_property": ["r²SCAN single point with electric field gradients (44 atoms, 160 k-points, spin-polarised): 3.0 min on 16 vCPUs (Intel Xeon).", "r²SCAN single point (44 atoms, 160 k-points, spin-polarised): 2.6 min on 16 vCPUs (AMD EPYC).", "Together these used 90 vCPU-minutes."]}}